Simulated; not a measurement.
{"fragment": "cyclo[C(CHCH3)CCHCHCH]", "formula": "C7H7", "face": "NiSi₂(111)", "about": "Part of a network of reactions for the thermal atomic layer deposition of NiSi2 on itself. The slab was cut from the crystal at rev-vdW-DF2's lattice (a = 5.437 Å), and is 10.9 Å thick, with its lowest 50% of atoms held and Si outermost. In rev-vdW-DF2 it had the lowest surface energy of 18 endings of 9 low-index faces that aren't polar, each in its smallest cell, at chemical potentials midway between those of the film's equilibria with its two neighbouring solids. In rev-vdW-DF2's tests of this slab with Cl, CO and an adatom, a finer k-mesh than the energies' moved an energy of adsorption by up to 0.02 eV (2.5%), a wider cell (where the site was the same) by 0.009 eV (1.1%), and more held layers by 0.01 eV (1.2%), where the percentages are of those energies' mean size.", "method": "Plane-wave PAW DFT. rev-vdW-DF2 made the structures and vibrations, from starts that learned potentials proposed, and r²SCAN+rVV10, optB88-vdW and RPBE are single points on those structures. optB88-vdW is close kin to rev-vdW-DF2, so their agreement shows little, and RPBE has no dispersion, so it binds large fragments too weakly. A star marks what is adsorbed. Each fragment is alone in its cell on a clean face, where a film that grows is crowded and rough. Energies are electronic, with no zero-point energy unless they say so. The slab is Ni36Si72, with its lowest 54 atoms held, in a cell of 1.15 nm² by 27.5 Å, with a dipole correction. Its k-mesh is 2×2 shifted for structures and 3×3 shifted for energies, which are extrapolated from a Gaussian smearing of 0.2 eV. Each energy had a search for lower electronic states. rev-vdW-DF2's also tested for a magnet, and the other methods have spin only where it found one. Free molecules and solids were relaxed in rev-vdW-DF2 too, in cells and meshes of their own, and each method has one cutoff for them and the slab. Atoms count as bonded within 1.22 times the sum of their covalent radii plus 0.1 Å, and hollows of different stacking aren't told apart. Wavenumbers are with the slab held still, so by the reduced mass the stretch of a bond to one of its atoms is too low, by up to about half where that atom is much the lighter.", "search": "The learned potential PET-MAD relaxed 112 starts, which were made by docking it at random sites. It then tried 96 changes to the lowest. Another learned potential relaxed 144 more starts. DFT relaxed 5 of the proposed structures.", "known_errors": ["Against 9 binding energies of H, O and small molecules on Ru, Rh and Ir, derived from measurements, the mean absolute error was 0.33 eV (29% of the mean size) in rev-vdW-DF2, 0.49 (43%) in r²SCAN+rVV10, 0.33 (29%) in optB88-vdW and 0.29 (25%) in RPBE. In rev-vdW-DF2, all of them were too strong. RPBE's error is mostly that of NH₃ and two alkanes, which it binds too weakly or not at all. In rev-vdW-DF2, 7 differences between them of over 0.2 eV (0.61 on average) were 25% off, and 100% had the right sign. So rev-vdW-DF2 missed our pass mark (0.2 eV and 25%, with differences under 50% off and 85% right in sign). Trends between faces are barely tested. No measured case had a halogen, a precursor or a large ligand, or was on Mo or a compound.", "A random 75 early fragments were searched again, about three times as hard and from another seed. In rev-vdW-DF2 that found a state over 0.1 eV lower (3% of a mean formation energy) in 6 of them, by at most 0.8 eV. The larger ones among them had had about 50 to 65 starts on PET-MAD, where later ones have 112."], "first_starts_that_became_something_else_on_PET-MAD": {"[CH3][CH]1[C]2[CH][CH][CH][C]21*": 1, "cyclo[C(CHCH3)CCH2CCH]*": 1, "[CH3][CH][C]1[C][CH]2[CH][CH]12*": 1}, "formation_energy_eV": {"reaction": "7 CH4(g) → cyclo[C(CHCH3)CCHCHCH]* + 10.5 H2(g)", "rev-vdW-DF2": 6.89, "r²SCAN+rVV10": 7.73, "optB88-vdW": 6.85, "RPBE": 8.99, "range": "2.14 eV, 28% of their mean size (0.88 eV without RPBE)", "signs": "agree"}, "in_rev-vdW-DF2": {"bonded": "C to 1 Si (×2); C to 1 Ni and 1 Si", "bonds_to_the_slab_Å": {"C5–Si(s)": [1.96], "C8–Si(s)": [1.95], "C8–Ni(s)": [2.16], "C9–Si(s)": [2.06]}, "own_bonds_Å": {"C1–C5": 1.52, "C5–C7": 1.47, "C7–C8": 1.44, "C8–C9": 1.51, "C9–C11": 1.44, "C7–C13": 1.42, "C11–C13": 1.38}, "bader_charge_e": -1.59, "bader_charges_e": {"C1": 0.03, "C5": -0.54, "C7": -0.02, "C8": -0.73, "C9": -0.44, "C11": -0.04, "C13": -0.03}, "work_function_eV": {"clean": 4.74, "with_it": 4.15}, "d_band_centre_of_the_bonded_atoms_when_clean_eV": -2.67, "largest_move_of_a_slab_atom_Å": 0.24, "poses_and_their_eV_above_it_on_the_structures_mesh": [["C to 1 Si (×2); C to 1 Ni and 1 Si", 0.0], ["C to 1 Si (×3)", 0.24], ["C to 1 Si (×3); C to 1 Ni", 0.3]], "structure_Å": "C1 0.00 0.00 2.75; H2 -0.51 0.93 2.45; H3 -0.31 -0.24 3.78; H4 1.08 0.20 2.74; C5 -0.36 -1.13 1.79; H6 -1.46 -1.21 1.69; C7 0.23 -2.45 2.05; C8 -0.05 -3.65 1.29; C9 1.04 -4.60 1.70; H10 0.86 -5.68 1.73; C11 1.78 -3.97 2.76; H12 2.61 -4.44 3.29; C13 1.33 -2.68 2.92; H14 1.75 -1.93 3.59; Si(s) 0.17 -0.85 -0.06; Ni(s) 0.29 -3.13 -0.77; Si(s) -1.56 -4.24 0.19; Si(s) 2.15 -4.38 -0.02"}, "run_times": ["a search for a fragment's poses with the learned potential PET-MAD (122 atoms): 711 s on 16 vCPUs (AMD EPYC).", "relaxations with a learned potential, and not DFT (122 atoms): 28 s on one shared H100.", "rev-vdW-DF2 relaxation of a slab, 6 runs (108 to 122 atoms): 33 to 294 s each on 16 vCPUs (AMD EPYC, Intel Xeon).", "rev-vdW-DF2 single point on a slab, with a search for lower electronic states, 3 runs (108 to 122 atoms): 26 to 305 s each on 16 vCPUs (AMD EPYC).", "r²SCAN+rVV10 single point on a slab, with a search for lower electronic states, 2 runs (108 to 122 atoms): 128 to 266 s each on 16 vCPUs (AMD EPYC, Intel Xeon).", "optB88-vdW single point on a slab, with a search for lower electronic states, 2 runs (108 to 122 atoms): 47 to 52 s each on 16 vCPUs (AMD EPYC).", "RPBE single point on a slab, with a search for lower electronic states, 2 runs (108 to 122 atoms): 45 to 92 s each on 16 vCPUs (AMD EPYC).", "rev-vdW-DF2 force constants of an adsorbate by finite differences in the DFT code, 3 runs (122 atoms): 414 to 466 s each on 16 vCPUs (AMD EPYC)."]}